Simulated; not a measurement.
{"formula": "CuPd2Te6", "space_group": "P-31m", "property": "one free layer's structure and bands, and the energy to peel it off the crystal", "method": {"name": "r²SCAN+rVV10", "program": "dft", "known_error": "In our tests its exfoliation energies lay within the wide scatter of measurements for three crystals and 35% under the one measurement for a fourth, and of gapless layers only graphene has been compared, whose work function it put 0.3 eV too low."}, "notes": ["Energies are for each Å² that the layer has in the crystal.", "The layer's values leave out spin–orbit coupling.", "The shortest contact between the crystal's layers is Te–Te.", "The layer was relaxed with about 14 Å of vacuum between its images, keeping its symmetry, and wasn't tested for distortions or unstable vibrations. Its cell is converged to about 0.3% by its stress, with any steps made between relaxations in fixed cells.", "The space group and the ground state are the bulk crystal's, as are the sizes of the errors in the later notes, though their warnings about the method hold for the layer too."], "caution": "Some of these results are doubtful; see the notes after them.", "structure": {"free_layer": {"layer_group_in_its_standard_setting": "p-31m", "cell": {"a": 6.608, "b": 6.608, "gamma": 120.0}, "columns": ["element", "x", "y", "height_Å"], "atoms": [["Cu", 0.0, 0.0, 0.0], ["Pd", 0.3333, 0.6667, 0.0], ["Pd", 0.6667, 0.3333, 0.0], ["Te", 0.0, 0.3365, -1.508], ["Te", 0.3365, 0.0, -1.508], ["Te", 0.6635, 0.6635, -1.508], ["Te", 0.0, 0.6635, 1.508], ["Te", 0.3365, 0.3365, 1.508], ["Te", 0.6635, 0.0, 1.508]], "relaxed_in": "r²SCAN+rVV10"}, "bulk_crystal": {"cell": {"a": 6.971, "c": 5.138}, "sites": [["Cu", "1a", 0, 0, 0], ["Pd", "2c", "1/3", "2/3", 0], ["Te", "6k", 0.3324, 0, 0.2689]], "relaxed_in": "r²SCAN+rVV10", "starting_structure": "a calculated one from the Alexandria database"}}, "values": {"exfoliation_energy_meV_per_Å2": 49.2, "exfoliation_energy_meV_per_atom": 230, "exfoliation_energy_from_a_better_stacking_meV_per_Å2": 49.5, "layer_band_gap_eV": 0.0, "layer_states_at_fermi_level_per_eV_per_atom": 0.81, "layer_work_function_eV": 4.95, "layer_magnetic_order": "none", "layer_thickness_between_outermost_nuclei_Å": 3.02, "layer_strain_when_freed_percent": -5.2, "layer_spacing_in_the_crystal_Å": 5.14, "shortest_contact_between_layers_Å": 3.32}, "ground_state": {"method": "r²SCAN+rVV10", "program": "dft", "energy_above_hull_meV_per_atom": 11, "magnetic_order": "none"}, "notes_on_the_results": {"notes": ["By an estimate from runs of rigid layers, the crystal would gain 0.3 meV/Å² by sliding its layers to another stacking."]}, "run_times": {"this_property": ["r²SCAN+rVV10 single point, 9 runs (9 atoms): from 10 s to 33 s (both of those: 832 k-points) on 16 vCPUs (AMD EPYC), summing to 3.1 min.", "r²SCAN+rVV10 single point, 2 runs (9 atoms, cell with vacuum): 15 s (64 k-points) and 16 s (81 k-points) on 4 vCPUs (AMD EPYC).", "r²SCAN+rVV10 relaxation in a fixed cell, 8 runs (9 atoms, 64 k-points, cell with vacuum): from 10 s (4 steps) to 19 s (spin-polarised, 5 steps) on 16 vCPUs (AMD EPYC), summing to 2.2 min.", "r²SCAN+rVV10 single point with band energies (9 atoms, 81 k-points, bands at 54 k-points, cell with vacuum): 16 s on 16 vCPUs (AMD EPYC).", "Together these used 90 vCPU-minutes."]}}